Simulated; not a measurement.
{"formula": "Pd7AuSb2", "space_group": "I4/mmm", "property": "electric field gradients and quadrupole couplings", "method": {"name": "r²SCAN", "program": "our DFT code", "known_error": "These runs use's own PAW data, which differ from the ground state's."}, "notes": ["The gradients are for atoms at rest. Vzz is the tensor's principal value of largest size. A coupling is the size of eQVzz/h, for the isotope's tabulated quadrupole moment Q (Stone, IAEA, INDC(NDS)-0833, 2021). A site's number counts its element's sites in the structure's order.", "Spin–orbit coupling is left out, which can move the gradients at and beside Au and Sb. In our tests it moved some heavy elements' by next to nothing, and Bi's in Bi₂Se₃ by over half."], "caution": "Some of these results are doubtful; see the notes after them.", "structure": {"cell": {"a": 4.016, "c": 21.978}, "sites": [["Pd", "2a", 0, 0, 0], ["Pd", "4d", 0, 0.5, 0.25], ["Pd", "8g", 0, 0.5, 0.091], ["Au", "2b", 0, 0, 0.5], ["Sb", "4e", 0, 0, 0.168]], "relaxed_in": "r²SCAN", "starting_structure": "a calculated one from the Alexandria database"}, "values": {"sites": {"Pd1": {"Vzz_1e21_V_per_m2": -0.36, "asymmetry": 0.0, "isotope": "105Pd", "quadrupole_coupling_size_MHz": 5.77, "highest_NQR_line_MHz": 1.73}, "Pd2": {"Vzz_1e21_V_per_m2": 5.23, "asymmetry": 0.0, "isotope": "105Pd", "quadrupole_coupling_size_MHz": 83.5, "highest_NQR_line_MHz": 25.1}, "Pd3": {"Vzz_1e21_V_per_m2": -4.01, "asymmetry": 0.88, "isotope": "105Pd", "quadrupole_coupling_size_MHz": 64.0, "highest_NQR_line_MHz": 17.3}, "Au": {"Vzz_1e21_V_per_m2": 1.5, "asymmetry": 0.0, "Vzz_axis": "along c", "isotope": "197Au", "quadrupole_coupling_size_MHz": 19.8, "highest_NQR_line_MHz": 9.92}, "Sb": {"Vzz_1e21_V_per_m2": -8.73, "asymmetry": 0.0, "isotope": "121Sb", "quadrupole_coupling_size_MHz": 115, "highest_NQR_line_MHz": 34.4}}}, "ground_state": {"method": "r²SCAN", "program": "our DFT code", "energy_above_hull_meV_per_atom": 71, "magnetic_order": "none"}, "notes_on_the_results": {"notes": ["By Löwdin's projections in our DFT code, Au's d orbitals hold 9.73 electrons, and dxy + dx²−y² − (dxz + dyz)/2 − dz² is 0.00, with z along the axis of Vzz. These counts move charge from anions to cations, so they compare only between sites with like neighbours, and to about 0.03 electron. A positive imbalance makes Vzz more positive, but uneven p orbitals, which aren't counted, often outweigh it.", "The gradient at Pd1, Pd2 and Pd3 is what is left of large parts that cancel. In our repeats of gradients over 0.3 × 10²¹ V/m² that passed our other checks, our DFT code's and VASP's sizes differed by over a quarter at 3 of 36 sites of Pd.", "The gradient at Au is less sure than the known error says. Those of linear gold(I) were 11 to 38% too small, and those of square-planar gold(III) up to 1.9 mm/s off, most of all where the measured one is near zero.", "At Pd1, Pd2, Pd3 and Sb, a coarser mesh of k-points may change the gradient by up to a quarter, or by 0.04 × 10²¹ V/m² where it is small.", "Where the asymmetry is near 1, Vzz's sign and axis say little."]}, "run_times": {"this_property": ["Our DFT code, r²SCAN single point with electric field gradients (10 atoms, 2,304 k-points): 91 s on 4 vCPUs (Intel Xeon).", "Our DFT code, r²SCAN single point with electric field gradients on a coarser k-mesh as a check (10 atoms, 1,024 k-points): 70 s on 4 vCPUs (Intel Xeon).", "Our DFT code, r²SCAN single point (10 atoms, 576 k-points): 52 s on 4 vCPUs (Intel Xeon).", "Together these used 14 vCPU-minutes."]}}